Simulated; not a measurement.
{"formula": "SrMg6Au4", "space_group": "P-6m2", "property": "Mössbauer parameters", "of": {"nucleus": "197Au"}, "method": {"name": "r²SCAN", "program": "dft", "known_error": "Those of linear gold(I) were 11 to 38% too small, and those of square-planar gold(III) up to 1.9 mm/s off, most of all where the measured one is near zero."}, "notes": ["Spin–orbit coupling is left out, which can move the gradients at and beside Au. In our tests it moved some heavy elements' by next to nothing, and Bi's in Bi₂Se₃ by over half.", "The line was fitted to shifts from −1.47 to +2.45 mm/s, so one outside that range may be further off."], "caution": "Some of these results are doubtful; see the notes after them.", "structure": {"cell": {"a": 7.89, "c": 4.3}, "sites": [["Sr", "1a", 0, 0, 0], ["Mg", "3j", 0.5343, 0.4657, 0], ["Mg", "3k", 0.2021, 0.7979, 0.5], ["Au", "1c", "1/3", "2/3", 0], ["Au", "3k", 0.8013, 0.1987, 0.5]], "relaxed_in": "r²SCAN", "starting_structure": "a calculated one from the Alexandria database"}, "values": {"sites": {"Au1": {"isomer_shift_mm_per_s": null, "quadrupole_splitting_mm_per_s": null}, "Au2": {"isomer_shift_mm_per_s": null, "quadrupole_splitting_mm_per_s": -0.58, "Vzz_1e21_V_per_m2": -5.03, "asymmetry": 0.75, "Vzz_axis": "at right angles to c"}}}, "ground_state": {"method": "r²SCAN", "program": "dft", "energy_above_hull_meV_per_atom": 5, "magnetic_order": "none"}, "notes_on_the_results": {"notes": ["The parameters are for atoms at rest. Velocities are for the γ ray of 77.3 keV. The splitting has the sign of eQVzz, for the ground level's tabulated quadrupole moment Q of +547 mb (Stone, IAEA, INDC(NDS)-0833, 2021). A site's number counts its element's sites in the structure's order.", "At Au1 the isomer shift comes out as +6.53 mm/s.", "At Au1 the quadrupole splitting comes out as 0.63 mm/s in size. That isn't given as a value, since a coarser mesh of k-points changes it by 0.28 mm/s.", "At Au2 the isomer shift comes out as +5.59 mm/s.", "At Au2, a coarser mesh of k-points changes the quadrupole splitting by 0.05 mm/s.", "By Löwdin's projections in the DFT code, Au2's d orbitals hold 9.81 electrons, and dxy + dx²−y² − (dxz + dyz)/2 − dz² is +0.01, with z along the axis of Vzz. These counts move charge from anions to cations, so they compare only between sites with like neighbours, and to about 0.03 electron. A positive imbalance makes Vzz more positive, but uneven p orbitals, which aren't counted, often outweigh it.", "The isomer shift is against a source in Pt, from the density at the nucleus by a straight line that is fitted to the measured shifts of 12 sites. It misses those by nearly a fifth of their range, so the shift isn't given as a value."]}, "run_times": {"this_property": ["r²SCAN single point with electric field gradients (11 atoms, 960 k-points): 64 s on 4 vCPUs (Intel Xeon).", "r²SCAN single point with electric field gradients on a coarser k-mesh as a check (11 atoms, 588 k-points): 66 s on 4 vCPUs (Intel Xeon).", "r²SCAN single point (11 atoms, 588 k-points): 50 s on 4 vCPUs (AMD EPYC).", "Together these used 12 vCPU-minutes."]}}